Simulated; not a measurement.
{"formula": "Ta2AlC", "space_group": "P6_3/mmc", "property": "relaxed structure and ground state", "method": {"name": "optB86b-vdW", "program": "VASP 6.6.1", "in_general": "The crystal is relaxed with density functional theory in VASP, a plane-wave PAW code, using optB86b-vdW, a nonlocal van der Waals functional, with spin. DFT starts from a learned potential's guess (PET-MAD or PET-OMat) where that lies near the starting structure, and from the starting structure too where the guess goes far. A few collinear magnetic orders are tried wherever a moment survives, and the relaxation keeps the starting symmetry unless such an order lowers it. All this is at 0 K, for perfectly ordered crystals, without zero-point energy, spin–orbit coupling or a Hubbard U. VASP gives the energies, forces and stresses, and our own optimiser moves the atoms and the cell, with the stress corrected for the finite cutoff."}, "structure": {"cell": {"a": 3.082, "c": 13.898}, "sites": [["Ta", "4f", "1/3", "2/3", 0.5903], ["Al", "2c", "1/3", "2/3", 0.25], ["C", "2a", 0, 0, 0]], "relaxed_in": "optB86b-vdW", "starting_structure": "a calculated one from the Materials Project", "before_relaxation": {"space_group": "P6_3/mmc", "cell": {"a": 3.08, "c": 13.933}, "sites": [["Ta", "4f", "1/3", "2/3", 0.5899], ["Al", "2c", "1/3", "2/3", 0.25], ["C", "2a", 0, 0, 0]]}}, "values": {"volume_Å3_per_atom": 14.29, "density_g_per_cm3": 11.65, "formation_energy_eV_per_atom": -0.566, "band_gap_eV": 0.0, "magnetic_order": "none"}, "notes_on_the_results": {"notes": ["Relaxed Ta₂AlC: space group P6_3/mmc, 8 atoms in the primitive cell, 14.29 Å³ per atom, 11.65 g/cm³", "Neighbours: Ta has 3 C at 2.18 Å, 3 Al at 2.84 Å and 9 Ta at 3.08 Å. Al has 6 Ta at 2.84 Å and 6 Al at 3.08 Å [anticuboctahedron]. C has 6 Ta at 2.18 Å [CTa₆ octahedron].", "Formation energy: −0.566 eV per atom, from bcc Ta (space group Im-3m), fcc Al (space group Fm-3m) and graphite (space group P6_3/mmc).", "Magnetism: no moments. No lower state came from starting with parallel spins.", "Band gap (optB86b-vdW): none, so it is a metal. The density of states at the Fermi level, averaged over about 0.1 eV, is 0.35 per eV per atom."]}, "run_times": {"this_calculation": ["VASP, optB86b-vdW single point, 4 runs (8 atoms): from 34 s (300 k-points, spin-polarised, light settings) to 49 s (507 k-points) on 16 vCPUs (AMD EPYC), summing to 2.7 min.", "The learned potential PET-OMat, finite-difference Hessian to precondition DFT's relaxation, 2 runs (8 atoms): 9 s each on 4 vCPUs.", "VASP, optB86b-vdW relaxation, 2 runs (8 atoms, 4 steps): 1.8 min (300 k-points) and 2.2 min (507 k-points) on 16 vCPUs (Intel Xeon).", "VASP, optB86b-vdW single point with band energies (8 atoms, 507 k-points, bands at 114 k-points): 75 s on 16 vCPUs (AMD EPYC).", "Together these used 2.1 vCPU-hours."]}}